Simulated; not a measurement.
{"formula": "TlUF6", "space_group": "Fm-3m", "property": "band gap", "method": {"name": "HSE06, without phonons or spin–orbit coupling", "program": "dft", "known_error": "We have no test on such magnets, and in our tests on four magnetic dioxides of actinides HSE06 missed the measured gap by 0.3 eV on average."}, "notes": ["Spin–orbit coupling, which is left out, may narrow this gap.", "In our tests on 202 insulators with thallium, it took 0.15 eV off the gap in the median, and up to 1.0.", "The remaining notes are on the crystal's structure and ground state.", "The ground state's moments on uranium are the spins alone, without the orbital moments that spin–orbit coupling brings. The real moments on uranium, and their order, may be quite different, or they may vanish.", "r²SCAN+U can choose the wrong magnetic order, or give one to a crystal that really has none."], "caution": "The crystal's structure or ground state is in some doubt; see the notes after the results.", "structure": {"cell": {"a": 9.727}, "sites": [["Tl", "4a", 0, 0, 0], ["U", "4b", 0.5, 0.5, 0.5], ["F", "24e", 0.286, 0, 0]], "relaxed_in": "r²SCAN+U (U = 1 eV on uranium)", "starting_structure": "a calculated one from the Alexandria database"}, "values": {"band_gap_eV": 4.35, "gap_type": "direct", "valence_top_at": "X", "conduction_bottom_at": "X", "least_direct_gap_eV": 4.35, "band_gap_with_spin_orbit_eV": null, "sizes_of_the_largest_moments_within_atomic_spheres_μB": {"U": 0.87}}, "ground_state": {"method": "r²SCAN+U", "program": "dft", "energy_above_hull_meV_per_atom": 13, "band_gap_eV": 3.04, "band_gap_with_spin_orbit_eV": 2.62, "magnetic_order": "ferromagnetic", "kind_of_order_is_decided_in_this_method": false}, "notes_on_the_results": {"notes": ["Both edges belong to the majority spin.", "The valence bands are as high at W, to within 0.01 eV.", "HSE06 with spin–orbit coupling isn't set up here for magnets. The change that the coupling makes in r²SCAN+U would leave a gap of 3.93 eV, but what it does to this partly filled shell there needn't hold in HSE06.", "The remaining notes are on the crystal's structure and ground state.", "The crystal lies 13 meV per atom above another structure of this formula, one from our own calculations in space group R-3m.", "The magnetic order is undecided, since the lowest states are too close to rank with confidence."]}, "run_times": {"this_property": ["HSE06 single point with band energies, 2 runs (8 atoms, 3×3×3 k-mesh, bands at 3 k-points, spin-polarised): 21 to 41 s each on 16 vCPUs.", "PBEsol+U single point, 2 runs (8 atoms, 16 k-points, spin-polarised): 2 to 3 s each on 4 vCPUs (AMD EPYC).", "PBEsol+U search for the lowest filling of the orbitals (8 atoms, 16 k-points, spin-polarised, light settings): 13 s on 4 vCPUs (AMD EPYC).", "Together these used 18 vCPU-minutes."]}}